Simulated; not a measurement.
{"formula": "Eu2(CN2)Br2", "space_group": "C2/m", "property": "effective masses", "method": {"name": "r²SCAN without spin–orbit coupling or phonons, as the bare bands' conductivity masses, averaged over each edge's carriers at 300 K", "program": "The DFT code and BoltzTraP2 26.3.1", "known_error": "We have no test on magnets or on bands as narrow as its holes', whose masses depend strongly on the functional, and whose real carriers often hop as small polarons."}, "notes": ["A carrier's mass is the harmonic mean over directions.", "The distance to the next band is the least at one k-point, among the states within 0.1 eV of the edge.", "A density-of-states mass is that of one band with both spins which would hold as many carriers.", "Spin–orbit coupling on its heavy atoms can change the masses markedly.", "The moments are held in their order, which a real crystal may have lost at 300 K. Another order, even of nearly the same energy, can halve or double a heavy mass.", "Values are capped at 50 mₑ. A heavier mass is only rough, and the interpolation's noise can make it far too light.", "r²SCAN puts europium's filled 4f states too high, so the holes here may be theirs where a real crystal's aren't.", "Coordinates of k are in the reciprocal axes of the conventional cell.", "The remaining notes are on the crystal's structure and ground state.", "r²SCAN can make the volume of a compound of divalent Eu 5% too small.", "r²SCAN puts europium's filled 4f states too high, so the real gap may be much wider than r²SCAN's.", "r²SCAN can choose the wrong magnetic order, or give one to a crystal that really has none."], "caution": "Some of these results are doubtful; see the notes after them.", "structure": {"cell": {"a": 9.911, "b": 4.274, "c": 7.445, "beta": 97.5}, "sites": [["Eu", "4i", 0.319, 0, 0.215], ["C", "2a", 0, 0, 0], ["N", "4i", 0.1146, 0, 0.9528], ["Br", "4i", 0.3718, 0, 0.6508]], "relaxed_in": "r²SCAN", "starting_structure": "a calculated one, made by putting other elements into a structure from the Materials Project or the Crystallography Open Database and relaxing it with the learned potential PET-OMat"}, "values": {"electron_mass_mₑ": 1.3, "electron_masses_by_direction_mₑ": {"along b": 0.81, "at 15° from the normal to the ab plane": 1.4, "at 15° from a": 2.5}, "electron_density_of_states_mass_mₑ": 1.2, "effective_density_of_conduction_states_at_300_K_per_cm3": 3.2e+19, "conduction_bottom_at": "zone-boundary point k = (1, 0, 0)", "distance_to_the_next_conduction_band_of_its_spin_eV": 0.23, "distance_to_the_conduction_bottom_of_the_other_spin_eV": 0.42, "hole_mass_mₑ": 19, "hole_masses_by_direction_mₑ": {"at 2° from a": 8.8, "along b": 26, "at 2° from the normal to the ab plane": "over 50"}, "hole_density_of_states_mass_mₑ": 9.5, "effective_density_of_valence_states_at_300_K_per_cm3": 7.3e+20, "valence_top_at": "zone-boundary point k = (1, 0, −0.5)", "distance_to_the_next_valence_band_of_its_spin_eV": 0.0, "distance_to_the_valence_top_of_the_other_spin_eV": "over 3"}, "ground_state": {"method": "r²SCAN", "program": "dft", "energy_above_hull_meV_per_atom": 0, "magnetic_order": "ferromagnetic"}, "notes_on_the_results": {"notes": ["Holes, whose edge lies at the zone-boundary point k = (1, 0, −0.5): 8.84 mₑ at 2° from a, 26.5 along b and 92 at 2° from the normal to the ab plane, with a harmonic mean of 18.5. Their density-of-states mass, that of one band with both spins which would hold as many carriers as all their valleys do, is 9.47 mₑ. At the edge's own wavevector, the next band of its spin lies 0.11 eV lower. Among the states within 0.1 eV of the edge, that vertical distance falls to zero. The other spin's edge lies about 3.37 eV lower.", "HSE06 puts the conduction bottom at Γ, so the electrons' masses may differ from these.", "The gap of these bands, 1.14 eV, is well under HSE06's, 3.07, so their edges may be other states than the real ones, or have other shapes."]}, "run_times": {"this_property": ["r²SCAN single point with band energies, 5 runs (7 atoms, 240 k-points, spin-polarised): from 11 s (bands at 105 k-points) to 22 s (bands at 320 k-points) on 16 vCPUs (AMD EPYC), summing to 79 s.", "r²SCAN single point with band energies (7 atoms, 240 k-points, bands at 1 k-point, spin-polarised): 19 s on 4 vCPUs (AMD EPYC).", "BoltzTraP2, band interpolation and Boltzmann transport (7 atoms, 17 bands, 627 irreducible k-points): 17 s on 4 vCPUs (AMD EPYC).", "Together these used 23 vCPU-minutes."]}}